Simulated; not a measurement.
{"formula": "Cu4In3AlSe8", "space_group": "P1", "property": "lattice thermal conductivity", "of": {"temperature_K": 300}, "method": {"name": "the phonons' Boltzmann equation with three-phonon, four-phonon and isotope scattering, and wave-like tunnelling between branches, on forces from r²SCAN", "program": "The DFT code, phono3py 4.13 and FourPhonon 1.3, with our own scripts for the force constants", "known_error": "In our test of r²SCAN near 300 K on 44 crystals that are bonded in three dimensions, it lay typically 13% above single crystals' measured values and 50% above polycrystals', and one in ten was off by a factor of 2."}, "notes": ["In and Al are ordered here on sites with like surroundings, over which a real sample may mix them at random. The conductivity is the ordered model's. Scattering by disorder is left out, so the disordered alloy's may be several times lower, above all where it mixes unlike masses.", "The conductivity is a mean over directions, for the perfect lattice as it is at 0 K, whether or not that survives to this temperature.", "The force constants were fitted to the forces in 296 randomly displaced supercells, with Born charges found by perturbation theory with r²SCAN.", "The strongest bonds set the cubic forces' share, which says little of a loosely held atom.", "The carriers' medians are weighted by the heat that each mode carries, and that of the free path needn't be the product of the other two. These medians follow whichever modes still carry the heat, so more scattering can raise them.", "Branches are counted from the lowest at each wavevector.", "The phonons' mesh has 495 wavevectors, and a listed mode's share of the heat is that of all its equivalent wavevectors together. The modes nearest Γ also stand for the longer waves that the mesh misses, so their shares, and those of the lowest frequencies, depend on the mesh. The four-phonon rates are sampled at random, so the lifetime and share of a mode that is scattered mostly that way can be far off.", "Tunnelling between branches is in the conductivity, and is left out of the shares of the heat and of the medians.", "An element's sites are numbered in the order in which the structure lists them.", "Wavevectors q are in the reciprocal axes of the conventional cell.", "The remaining notes are on the crystal's structure and ground state.", "r²SCAN puts Cu's and Ag's filled d levels too high, so such a compound's gap is typically 0.6 to 1.1 eV too narrow, and can close."], "values": {"conductivity_W_per_m_K": 5.2, "conductivity_by_axis_W_per_m_K": {"a": 4.9, "b": 5.3, "c": 5.2}, "principal_conductivities_W_per_m_K": [4.9, 5.1, 5.5], "isotopically_pure_conductivity_W_per_m_K": 5.2, "conductivity_in_100_nm_grains_W_per_m_K": 1.9, "conductivity_by_axis_within_one_100_nm_grain_W_per_m_K": {"a": 1.9, "b": 2.0, "c": 1.9}, "frequency_below_which_heat_is_carried_in_100_nm_grains_cm-1": {"50%": 36, "90%": 73}, "percent_of_heat_by_the_lowest_three_branches_in_100_nm_grains": 74, "lattice_thermal_diffusivity_mm2_per_s": 3.1, "isochoric_heat_capacity_MJ_per_m3_K": 1.65, "heat_carriers": {"median_free_path_nm": 270, "median_speed_km_per_s": 2.2, "median_lifetime_ps": 100, "percent_of_heat_capacity_that_carries_half_the_heat": 0.27}, "frequency_below_which_heat_is_carried_cm-1": {"50%": 25, "90%": 47}, "percent_of_heat_by_frequency_cm-1": {"0 to 20": 31, "20 to 30": 35, "30 to 40": 17, "40 to 50": 10, "50 to 60": 2, "60 to 70": 2, "over 70": 4}, "percent_of_heat_by_branch": {"1": 39, "2": 29, "3": 21, "4": 3, "5": 1, "6": 0, "7 to 48": 6}, "modes_that_carry_the_most_heat": [{"branch": 3, "at": "q = (0, 1/9, 0)", "equivalent_wavevectors": 2, "frequency_cm-1": 25, "speed_km_per_s": 4.2, "lifetime_ps": 130, "percent_of_heat": 3.3}, {"branch": 3, "at": "q = (1/11, 1/11, 0)", "equivalent_wavevectors": 2, "frequency_cm-1": 24, "speed_km_per_s": 4.1, "lifetime_ps": 130, "percent_of_heat": 3.3}, {"branch": 1, "at": "q = (0, 0, 1/5)", "equivalent_wavevectors": 2, "frequency_cm-1": 13, "speed_km_per_s": 2.4, "lifetime_ps": 320, "percent_of_heat": 3.2}, {"branch": 1, "at": "q = (1/11, 1/11, 0)", "equivalent_wavevectors": 2, "frequency_cm-1": 11, "speed_km_per_s": 2.4, "lifetime_ps": 350, "percent_of_heat": 3.0}, {"branch": 3, "at": "q = (0, 0, 1/5)", "equivalent_wavevectors": 2, "frequency_cm-1": 27, "speed_km_per_s": 4.1, "lifetime_ps": 96, "percent_of_heat": 2.8}, {"branch": 1, "at": "q = (0, 1/9, 0)", "equivalent_wavevectors": 2, "frequency_cm-1": 10, "speed_km_per_s": 2.1, "lifetime_ps": 400, "percent_of_heat": 2.6}, {"branch": 2, "at": "q = (0, 0, 1/5)", "equivalent_wavevectors": 2, "frequency_cm-1": 16, "speed_km_per_s": 2.5, "lifetime_ps": 220, "percent_of_heat": 2.4}, {"branch": 2, "at": "q = (1/11, −2/99, 1/5)", "equivalent_wavevectors": 2, "frequency_cm-1": 17, "speed_km_per_s": 2.6, "lifetime_ps": 200, "percent_of_heat": 2.2}], "heat_capacity_weighted_anharmonic_linewidth_percent_of_frequency": 3.0, "cubic_forces_at_classical_thermal_displacements_percent_of_harmonic": 22, "four_phonon_percent_of_heat_carrying_phonons_scattering": 16, "tunnelling_percent_of_conductivity": 3}, "structure": {"cell": {"a": 5.749, "b": 7.049, "c": 10.761, "alpha": 90.12, "beta": 74.51, "gamma": 65.94}, "sites": [["Cu", "1a", 0, 0, 0], ["Cu", "1a", 0.1216, 0.1317, 0.6359], ["Cu", "1a", 0.4911, 0.5154, 0.5113], ["Cu", "1a", 0.6203, 0.6337, 0.1257], ["In", "1a", 0.2436, 0.2579, 0.2559], ["In", "1a", 0.3764, 0.3822, 0.8757], ["In", "1a", 0.8658, 0.8826, 0.3855], ["Al", "1a", 0.7485, 0.7571, 0.7556], ["Se", "1a", 0.0646, 0.8212, 0.5824], ["Se", "1a", 0.192, 0.929, 0.1792], ["Se", "1a", 0.3131, 0.0494, 0.815], ["Se", "1a", 0.4141, 0.2142, 0.461], ["Se", "1a", 0.5906, 0.3169, 0.0656], ["Se", "1a", 0.7085, 0.4501, 0.6821], ["Se", "1a", 0.7719, 0.5723, 0.317], ["Se", "1a", 0.912, 0.7076, 0.9435]], "relaxed_in": "r²SCAN", "starting_structure": "a calculated one from the Materials Project"}, "ground_state": {"method": "r²SCAN", "program": "dft", "energy_above_hull_meV_per_atom": 3, "magnetic_order": "none"}, "notes_on_the_results": {"notes": ["The direction of the lowest principal value lies 11° from a.", "The conductivity would be 18% higher without four-phonon scattering, and unchanged in the relaxation-time approximation.", "Our own correction for the longest sound waves, which phono3py's mesh samples poorly, gives 20% of the conductivity.", "The grains' walls are taken to scatter every phonon. The conductivity in grains includes 0.17 W/(m K) of tunnelling, which was calculated again with the walls' scattering added to the modes' widths. The values by axis within one grain include tunnelling.", "Tunnelling isn't calculated again for the mean values without four-phonon scattering and with one isotope of each element, but is held at 0.16 W/(m K).", "By the fitted force constants, the lowest optical mode at Γ is 50 cm⁻¹, with 42% of its kinetic energy on In (18% on In2 and 13% on In3), 39% on Se and 18% on Cu; and the lowest mode of the waves that double the cell, at q = (0, 0, 1/2), is 29 cm⁻¹, moving the atoms mostly along b, with 44% of its kinetic energy on Se (11% on Se7 and 11% on Se2), 35% on In (18% on In1 and 16% on In3) and 21% on Cu. Under 40 cm⁻¹ the fit can be off by tens of cm⁻¹, and can hide a weak instability. A mode can be low because its atoms are heavy, so these shares needn't show which atom is held most loosely.", "A separate calculation of its harmonic spectrum, by frozen waves, found no imaginary mode at its own wavevectors."]}, "run_times": {"this_property": ["Drawing of randomly displaced supercells: 4 s on 4 vCPUs (AMD EPYC).", "r²SCAN single point, 300 runs: from 24 s (48 atoms, 16 k-points) to 4.5 min (80 atoms, 18 k-points) on 16 vCPUs, summing to 7.6 h.", "r²SCAN DFPT permittivity and Born charges with their ground state (16 atoms, 120 k-points, further k-points of its own for the field's response): 13 min on 16 vCPUs (Intel Xeon).", "phono3py and FourPhonon, phonon Boltzmann transport with three-phonon scattering and randomly sampled four-phonon processes, after a fit of force constants to given forces (16 atoms, 495 three-phonon q-points): 22 min on 32 vCPUs (Intel Xeon).", "Together these used 137 vCPU-hours."]}}